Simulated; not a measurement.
{"formula": "Y2N", "space_group": "R-3m", "property": "a calculation that gave no result", "of": {"calculation": "the spins' linear response", "settings": {"transition": "Néel", "functional": "r2SCAN"}}, "method": {"name": "the spins' linear response, for the crystal as relaxed in r²SCAN+rVV10", "program": "dft"}, "caution": "The crystal's structure or ground state is in some doubt; see the notes after the results.", "structure": {"cell": {"a": 3.509, "c": 17.685}, "sites": [["Y", "6c", 0, 0, 0.2585], ["N", "3a", 0, 0, 0]], "relaxed_in": "r²SCAN+rVV10", "starting_structure": "a calculated one from the Alexandria database"}, "ground_state": {"method": "r²SCAN+rVV10", "program": "dft", "energy_above_hull_meV_per_atom": 81, "magnetic_order": "antiferromagnetic"}, "notes_on_the_results": {"notes": ["The calculation in r²SCAN gave no ordering temperature. In this calculation the moments die, so there is nothing to couple.", "The remaining notes are on the crystal's structure and ground state.", "Only some starts reach its moments, and DFT often gives such a metal moments that the real one lacks, so this one's may not be real."]}, "run_times": {"this_calculation": ["r²SCAN single point (6 atoms, 128 k-points, spin-polarised, light settings): 6 s on 4 vCPUs (AMD EPYC)."]}}